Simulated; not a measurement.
{"series": "A molecule parts over two of the surface's atoms (the proton's relay: none; the surface: fluorinated wurtzite ZnO(10-10), with 11.9 F per nm²; the atoms to which its halves are drawn: Zn and O)", "what_changes": "the etchant", "about": "These values are gathered from the members' own records, and the series may have further members that aren't given here. A pair of members is compared in the methods that have both. The methods disagree on it if two put it in opposite orders, each by more than any stated margin, and it's otherwise too close to tell if one is within that margin. Signs are counted likewise. A percentage is null where the mean size is within the margin. Agreement between methods doesn't show that they're right.", "quantities": [{"quantity": "the adsorption energy, in eV", "methods_and_checks": ["Plane-wave PAW DFT on slabs in VASP 6.6.1, with no zero-point terms. A learned potential proposed the structures, r²SCAN+rVV10 converged them, and any other method is a single point on those. This sort of step hasn't been checked against measurements. Where 17 saddles from the same search were set against experiments, mostly for small molecules on silicon and metals, r²SCAN+rVV10's energy from the gas was off by 0.38 eV on average (70% of their mean size), and too low in 16. These checks, and any counts of repeated searches, are from calculations in our DFT code, another code. The quickest 26 of 28 steps that were searched afresh in both codes had the same sort of outcome, though in one a search found only a part of the path. Their r²SCAN+rVV10 barriers and other energies differed by a mean 0.018 eV (under 2%), and by at most 0.05 eV but for two reaction energies (0.13 and 0.28 eV), whose searches probably found different products. The other 2 weren't compared. RPBE has no dispersion term, so can put a state that dispersion binds, as it does a large adsorbed molecule, far too high. The methods' agreement is therefore also counted without it."], "members": [{"member": "HBr", "note": "Its own record lists a doubt.", "r²SCAN+rVV10": -0.47, "HSE06-D3(BJ)": -0.38, "rev-vdW-DF2": -0.32, "RPBE": 0.31}, {"member": "HCl", "note": "Its own record lists a doubt.", "HSE06-D3(BJ)": -0.34, "rev-vdW-DF2": -0.29, "RPBE": 0.29}, {"member": "HF", "note": "Its own record lists a doubt. Its path starts with one bond already parted, for which no saddle was located.", "r²SCAN+rVV10": -0.62, "HSE06-D3(BJ)": -0.43, "rev-vdW-DF2": -0.41, "RPBE": 0.06}]}, {"quantity": "the reaction energy, in eV", "methods_and_checks": ["Plane-wave PAW DFT on slabs in VASP 6.6.1, with no zero-point terms. A learned potential proposed the structures, r²SCAN+rVV10 converged them, and any other method is a single point on those. This sort of step hasn't been checked against measurements. Where 17 saddles from the same search were set against experiments, mostly for small molecules on silicon and metals, r²SCAN+rVV10's energy from the gas was off by 0.38 eV on average (70% of their mean size), and too low in 16. These checks, and any counts of repeated searches, are from calculations in our DFT code, another code. The quickest 26 of 28 steps that were searched afresh in both codes had the same sort of outcome, though in one a search found only a part of the path. Their r²SCAN+rVV10 barriers and other energies differed by a mean 0.018 eV (under 2%), and by at most 0.05 eV but for two reaction energies (0.13 and 0.28 eV), whose searches probably found different products. The other 2 weren't compared. RPBE has no dispersion term, so can put a state that dispersion binds, as it does a large adsorbed molecule, far too high. The methods' agreement is therefore also counted without it."], "members": [{"member": "HBr", "note": "Its own record lists a doubt. Its path ends as Br (on 2 Zn) + H (on 1 O), with the surface's O125–Zn136 formed, and F108–Zn132 and O117–Zn133 parted. It's to the lowest product found, which is at another bond or site than the path. The path's own is -1.29 eV in r²SCAN+rVV10. The lowest product also has Zn109–F144 and Zn113–F144 formed, and Zn133–F144 parted, which its energy includes.", "r²SCAN+rVV10": -1.73, "HSE06-D3(BJ)": -1.58, "rev-vdW-DF2": -1.34, "RPBE": -0.56}, {"member": "HCl", "note": "Its own record lists a doubt. Its path ends as Cl (on 1 Zn) + H (on 1 O), with the surface's F108–Zn132 and O117–Zn133 parted. It's to the lowest product found, which is at another bond or site than the path. The path's own is -1.10 eV in r²SCAN+rVV10. The lowest product also has Zn109–F144 and Zn113–F144 formed, and Zn133–F144 parted, which its energy includes.", "r²SCAN+rVV10": -1.57, "HSE06-D3(BJ)": -1.37, "rev-vdW-DF2": -1.18, "RPBE": -0.43}, {"member": "HF", "note": "Its own record lists a doubt. Its path ends as F (on 3 Zn) + H (on 1 O), with the surface's O119–Zn135 parted. It's to the lowest product found, which is at another bond or site than the path. The path's own is -1.14 eV in r²SCAN+rVV10. The lowest product also has Zn90–F121 and F107–Zn134 formed, and F107–Zn131 and Zn113–F121 parted, which its energy includes.", "r²SCAN+rVV10": -1.3, "HSE06-D3(BJ)": -1.01, "rev-vdW-DF2": -0.9, "RPBE": -0.28}], "agreement": {"margin": 0.03, "all methods but RPBE": {"on_each_member's_sign": {"agree": 3, "disagree": 0}, "on_each_pair's_order": {"agree": 3, "disagree": 0}}, "all methods": {"on_each_member's_sign": {"agree": 3, "disagree": 0}, "on_each_pair's_order": {"agree": 3, "disagree": 0}}, "HSE06-D3(BJ) against r²SCAN+rVV10": {"on_each_member's_sign": {"agree": 3, "disagree": 0}, "on_each_pair's_order": {"agree": 3, "disagree": 0}, "mean_difference": 0.213, "mean_absolute_difference_as_percent_of_the_mean_size": 13.9, "mean_absolute_difference_in_changes_between_members_as_percent_of_their_mean_size": 32.6}, "rev-vdW-DF2 against r²SCAN+rVV10": {"on_each_member's_sign": {"agree": 3, "disagree": 0}, "on_each_pair's_order": {"agree": 3, "disagree": 0}, "mean_difference": 0.393, "mean_absolute_difference_as_percent_of_the_mean_size": 25.7, "mean_absolute_difference_in_changes_between_members_as_percent_of_their_mean_size": 2.3}, "RPBE against r²SCAN+rVV10": {"on_each_member's_sign": {"agree": 3, "disagree": 0}, "on_each_pair's_order": {"agree": 3, "disagree": 0}, "mean_difference": 1.11, "mean_absolute_difference_as_percent_of_the_mean_size": 72.4, "mean_absolute_difference_in_changes_between_members_as_percent_of_their_mean_size": 34.9}}}]}